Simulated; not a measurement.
{"formula": "AuIn3Sn2S8", "space_group": "R3m", "property": "orbital make-up of the electronic states", "method": {"name": "r²SCAN, with Löwdin's projections of the states", "program": "our DFT code", "known_error": "In our tests on 61 crystals, our DFT code and VASP agreed within 0.05 eV on a centre and 1 point on a share nine times in ten, but another choice of orbitals often changes a share by 10 to 60% of itself, and typically moves a centre by 0.1 eV, or by 0.3 for an early metal's d and 0.7 for a metal's p."}, "notes": ["Our DFT code projects the states on free atoms' orbitals, made orthogonal by Löwdin's method, and our own script averages over energy, so counts and shares are approximate.", "A shell's centre is the mean energy of the middle 80% of its filled states, over all its element's atoms, and its marks are the means around their 10% and 90% points. Its count includes its share of the bonds, so a formally empty shell has one too.", "Energies are from the Fermi level, and states are counted down to −12 eV, or −17 for In 5s, In 5p, Sn 5s, Sn 5p and S 3p. A shell may have gaps between its marks, so its centre is a mean and needn't be a level. Weight in a distant band can pull a mark far out, and the centre too.", "Densities of states are of both spins, and are converged to about 5%, except beside narrow peaks and in dips. Those at the Fermi level are averaged over about 0.1 eV, so beside a steep edge they take in its tail.", "The rest of the states lies in shells that aren't named, such as most elements' outer s, or in no orbital, as between the atoms. Most metals' empty p shells aren't projected on, so their neighbours' counts and shares take in part of that weight.", "These states are calculated without spin–orbit coupling, which would split Au 5d, In 5p and Sn 5p."], "caution": "The crystal's structure or ground state is in some doubt; see the notes after the results.", "structure": {"cell": {"a": 7.955, "c": 18.113}, "sites": [["Au", "3a", 0, 0, 0], ["In", "9b", 0.1644, 0.8356, 0.2125], ["Sn", "3a", 0, 0, 0.372], ["Sn", "3a", 0, 0, 0.7736], ["S", "3a", 0, 0, 0.1369], ["S", "3a", 0, 0, 0.6264], ["S", "9b", 0.1431, 0.8569, 0.4613], ["S", "9b", 0.1765, 0.8235, 0.9581]], "relaxed_in": "r²SCAN", "starting_structure": "a calculated one from the Alexandria database"}, "values": {"filled_shells": {"Au 5d": {"electrons_per_atom": 9.7, "centre_eV": -3.56, "lower_mark_eV": -5.2, "upper_mark_eV": -1.5}, "In 5s": {"electrons_per_atom": 0.9, "centre_eV": -7.0, "lower_mark_eV": -13.3, "upper_mark_eV": -4.2}, "In 5p": {"electrons_per_atom": 1.5, "centre_eV": null, "lower_mark_eV": null, "upper_mark_eV": -2.8}, "Sn 5s": {"electrons_per_atom": 1.5, "centre_eV": -6.99, "lower_mark_eV": -12.5, "upper_mark_eV": -0.7}, "Sn 5p": {"electrons_per_atom": 1.8, "centre_eV": null, "lower_mark_eV": null, "upper_mark_eV": -2.2}, "S 3p": {"electrons_per_atom": 4.6, "centre_eV": -3.71, "lower_mark_eV": -6.6, "upper_mark_eV": -1.6}}, "states_at_the_fermi_level_per_eV_per_atom": 0.059, "mean_states_per_eV_per_atom_in_ranges_from_the_fermi_level": {"−1.5 to 0 eV": 0.26, "−0.3 to 0 eV": 0.13, "0 to 0.3 eV": 0.032, "0 to 1.5 eV": 0.18}, "shares_at_the_fermi_level_percent": {"S 3p": 55, "Sn 5s": 27, "Sn 5p": 7, "Au 5d": 2, "In 5p": 1, "In 5s": 1, "the rest": 7}, "states_at_the_fermi_level_per_eV_per_atom_of_its_element": {"Au 5d": 0.014, "In 5s": 0.001, "In 5p": 0.003, "Sn 5s": 0.11, "Sn 5p": 0.029, "S 3p": 0.057}}, "ground_state": {"method": "r²SCAN", "program": "our DFT code", "energy_above_hull_meV_per_atom": 85, "magnetic_order": "none"}, "notes_on_the_results": {"notes": ["Part of In 5p lies far down, among the s bands, which pull its lower mark down to −14.2 eV, and can pull its centre too, which comes out at −7.14 eV, so neither is given as a value.", "Part of Sn 5p lies far down, among the s bands, which pull its lower mark down to −13.9 eV, and can pull its centre too, which comes out at −6.12 eV, so neither is given as a value.", "Within 1.5 eV of the Fermi level the density of states, per eV and atom and averaged over about 0.1 eV, is highest (0.49) at −1.25 eV. It stays above half of that from −1.58 to −0.88 eV, which reaches beyond those 1.5 eV. Within 1.5 eV of the Fermi level it is lowest (0.031) at +0.15 eV.", "The remaining notes are on the crystal's structure and ground state.", "The ground state's bands, in r²SCAN, touch or overlap only slightly, and that functional can close a real gap."]}, "run_times": {"this_property": ["Our DFT code, r²SCAN single point with density of states (14 atoms, 6×6×6 k-mesh, 10×10×10 k-mesh for the density of states): 41 s on 16 vCPUs (AMD EPYC)."]}}